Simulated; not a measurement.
{"series": "Core levels after adsorption of SiF4 on bare oxides", "what_changes": "the oxide", "about": "These values are gathered from the members' own records, and the series may have further members that aren't given here. A pair of members is compared in the methods that have both. The methods disagree on it if two put it in opposite orders, each by more than any stated margin, and it's otherwise too close to tell if one is within that margin. Signs are counted likewise. A percentage is null where the mean size is within the margin. Agreement between methods doesn't show that they're right.", "quantities": [{"quantity": "Si 2p3/2 binding energy from the clean face's vacuum level, in eV", "methods_and_checks": ["Plane-wave PAW DFT in VASP 6.6.1, as the difference of total energies with and without a core hole, corrected on a surface for the hole's periodic images. Each functional takes the same structure, which r²SCAN+rVV10 in our DFT code relaxed, mostly from a learned potential's proposal. Each element's binding energies are tied to one measured line, so the functionals' agreement on their size shows little, and it's their changes between members that test them. The runs have a frozen core, and on our test molecules r²SCAN's 2p shifts of Al, Si, P and S were on average 6 to 7% larger than all-electron PySCF's, by up to 0.6 eV, and some metals' were off by as large a share or more. A small shift whose initial- and final-state parts nearly cancel can be off by a larger one. A member with unlike atoms of an element gives the sort that its note names. Unless the quantity names an element, that atom can be of another element from one member to the next, as the one that binds comes first. Outside metals each face has its own zero, its vacuum level, so a change of binding energy between faces includes that of their potentials, and spectra wouldn't show it as it stands. Members can differ in their site and coverage, and their own records have the known errors."], "members": [{"member": "bare MgO(100)", "note": "2p3/2 of Si in SiF4, bonded to 4 F, and to O of the surface; its sort is unchecked against measurements", "r²SCAN": 108.87, "HSE06": 108.88, "PBEsol": 108.54}, {"member": "bare α-Al₂O₃(0001)", "note": "2p3/2 of Si in SiF4, bonded to 4 F, and to O of the surface; its own record has a doubt; its sort is unchecked against measurements", "r²SCAN": 109.96, "HSE06": 110.02, "PBEsol": 109.63}, {"member": "bare anatase TiO₂(101)", "note": "2p3/2 of Si in SiF4, bonded to 4 F, and to O of the surface; its sort is unchecked against measurements", "r²SCAN": 109.2, "HSE06": 109.34, "PBEsol": 108.85}, {"member": "bare monoclinic ZrO₂(-111)", "note": "2p3/2 of Si in SiF4, bonded to 4 F, and to O of the surface; its sort is unchecked against measurements", "r²SCAN": 108.69, "HSE06": 108.77, "PBEsol": 108.38}, {"member": "bare monoclinic HfO₂(-111)", "note": "2p3/2 of Si in SiF4, bonded to 4 F, and to O of the surface; its sort is unchecked against measurements", "r²SCAN": 108.93, "HSE06": 109.0, "PBEsol": 108.62}], "agreement": {"margin": 0.1, "all methods": {"on_each_member's_sign": {"agree": 5, "disagree": 0}, "on_each_pair's_order": {"agree": 9, "disagree": 0, "too_close_to_tell": 1}}, "HSE06 against r²SCAN": {"on_each_member's_sign": {"agree": 5, "disagree": 0}, "on_each_pair's_order": {"agree": 9, "disagree": 0, "too_close_to_tell": 1}, "mean_difference": 0.072, "mean_absolute_difference_as_percent_of_the_mean_size": 0.1, "mean_absolute_difference_in_changes_between_members_as_percent_of_their_mean_size": 9.8}, "PBEsol against r²SCAN": {"on_each_member's_sign": {"agree": 5, "disagree": 0}, "on_each_pair's_order": {"agree": 9, "disagree": 0, "too_close_to_tell": 1}, "mean_difference": -0.326, "mean_absolute_difference_as_percent_of_the_mean_size": 0.3, "mean_absolute_difference_in_changes_between_members_as_percent_of_their_mean_size": 3.5}}}, {"quantity": "shift from free SiF4's Si bonded to 4 F, in eV", "methods_and_checks": ["Plane-wave PAW DFT in VASP 6.6.1, as the difference of total energies with and without a core hole, corrected on a surface for the hole's periodic images. Each functional takes the same structure, which r²SCAN+rVV10 in our DFT code relaxed, mostly from a learned potential's proposal. Each element's binding energies are tied to one measured line, so the functionals' agreement on their size shows little, and it's their changes between members that test them. The runs have a frozen core, and on our test molecules r²SCAN's 2p shifts of Al, Si, P and S were on average 6 to 7% larger than all-electron PySCF's, by up to 0.6 eV, and some metals' were off by as large a share or more. A small shift whose initial- and final-state parts nearly cancel can be off by a larger one. A member with unlike atoms of an element gives the sort that its note names. Unless the quantity names an element, that atom can be of another element from one member to the next, as the one that binds comes first. Outside metals each face has its own zero, its vacuum level, so a change of binding energy between faces includes that of their potentials, and spectra wouldn't show it as it stands. Members can differ in their site and coverage, and their own records have the known errors."], "members": [{"member": "bare MgO(100)", "note": "2p3/2 of Si in SiF4, bonded to 4 F, and to O of the surface; counted from free SiF4's Si bonded to 4 F; its sort is unchecked against measurements", "r²SCAN": -3.0, "HSE06": -3.09, "PBEsol": -3.05}, {"member": "bare α-Al₂O₃(0001)", "note": "2p3/2 of Si in SiF4, bonded to 4 F, and to O of the surface; counted from free SiF4's Si bonded to 4 F; its own record has a doubt; its sort is unchecked against measurements", "r²SCAN": -1.92, "HSE06": -1.95, "PBEsol": -1.96}, {"member": "bare anatase TiO₂(101)", "note": "2p3/2 of Si in SiF4, bonded to 4 F, and to O of the surface; counted from free SiF4's Si bonded to 4 F; its sort is unchecked against measurements", "r²SCAN": -2.67, "HSE06": -2.63, "PBEsol": -2.74}, {"member": "bare monoclinic ZrO₂(-111)", "note": "2p3/2 of Si in SiF4, bonded to 4 F, and to O of the surface; counted from free SiF4's Si bonded to 4 F; its sort is unchecked against measurements", "r²SCAN": -3.19, "HSE06": -3.2, "PBEsol": -3.21}, {"member": "bare monoclinic HfO₂(-111)", "note": "2p3/2 of Si in SiF4, bonded to 4 F, and to O of the surface; counted from free SiF4's Si bonded to 4 F; its sort is unchecked against measurements", "r²SCAN": -2.94, "HSE06": -2.97, "PBEsol": -2.97}], "agreement": {"margin": 0.1, "all methods": {"on_each_member's_sign": {"agree": 5, "disagree": 0}, "on_each_pair's_order": {"agree": 9, "disagree": 0, "too_close_to_tell": 1}}, "HSE06 against r²SCAN": {"on_each_member's_sign": {"agree": 5, "disagree": 0}, "on_each_pair's_order": {"agree": 9, "disagree": 0, "too_close_to_tell": 1}, "mean_difference": -0.024, "mean_absolute_difference_as_percent_of_the_mean_size": 1.5, "mean_absolute_difference_in_changes_between_members_as_percent_of_their_mean_size": 9.8}, "PBEsol against r²SCAN": {"on_each_member's_sign": {"agree": 5, "disagree": 0}, "on_each_pair's_order": {"agree": 9, "disagree": 0, "too_close_to_tell": 1}, "mean_difference": -0.042, "mean_absolute_difference_as_percent_of_the_mean_size": 1.5, "mean_absolute_difference_in_changes_between_members_as_percent_of_their_mean_size": 4.2}}}, {"quantity": "F 1s binding energy from the clean face's vacuum level, in eV", "methods_and_checks": ["Plane-wave PAW DFT in VASP 6.6.1, as the difference of total energies with and without a core hole, corrected on a surface for the hole's periodic images. Each functional takes the same structure, which r²SCAN+rVV10 in our DFT code relaxed, mostly from a learned potential's proposal. Each element's binding energies are tied to one measured line, so the functionals' agreement on their size shows little, and it's their changes between members that test them. The runs have a frozen core, and on our test molecules r²SCAN's 2p shifts of Al, Si, P and S were on average 6 to 7% larger than all-electron PySCF's, by up to 0.6 eV, and some metals' were off by as large a share or more. A small shift whose initial- and final-state parts nearly cancel can be off by a larger one. A member with unlike atoms of an element gives the sort that its note names. Unless the quantity names an element, that atom can be of another element from one member to the next, as the one that binds comes first. Outside metals each face has its own zero, its vacuum level, so a change of binding energy between faces includes that of their potentials, and spectra wouldn't show it as it stands. Members can differ in their site and coverage, and their own records have the known errors."], "members": [{"member": "bare MgO(100)", "note": "1s of F in SiF4, bonded to Si, and to Mg of the surface; its sort is unchecked against measurements", "r²SCAN": 691.23, "HSE06": 691.1, "PBEsol": 691.17}, {"member": "bare α-Al₂O₃(0001)", "note": "1s of F in SiF4, bonded to Si, and to Al of the surface; the mean of 1 at 692.15 and 1 at 692.75 in r²SCAN; its own record has a doubt; its sort is unchecked against measurements", "r²SCAN": 692.45, "HSE06": 692.35, "PBEsol": 692.38}, {"member": "bare anatase TiO₂(101)", "note": "1s of F in SiF4, bonded to Si, and to Ti of the surface; its sort is unchecked against measurements", "r²SCAN": 691.34, "HSE06": 691.37, "PBEsol": 691.25}, {"member": "bare monoclinic ZrO₂(-111)", "note": "1s of F in SiF4, bonded to Si, and to Zr of the surface; the mean of 1 at 690.55 and 1 at 691.84 in r²SCAN; its sort is unchecked against measurements", "r²SCAN": 691.2, "HSE06": 691.15, "PBEsol": 691.14}, {"member": "bare monoclinic HfO₂(-111)", "note": "1s of F in SiF4, bonded to Si, and to Hf of the surface; the mean of 1 at 690.82 and 1 at 692.08 in r²SCAN; its sort is unchecked against measurements", "r²SCAN": 691.45, "HSE06": 691.39, "PBEsol": 691.39}], "agreement": {"margin": 0.1, "all methods": {"on_each_member's_sign": {"agree": 5, "disagree": 0}, "on_each_pair's_order": {"agree": 7, "disagree": 0, "too_close_to_tell": 3}}, "HSE06 against r²SCAN": {"on_each_member's_sign": {"agree": 5, "disagree": 0}, "on_each_pair's_order": {"agree": 8, "disagree": 0, "too_close_to_tell": 2}, "mean_difference": -0.062, "mean_absolute_difference_as_percent_of_the_mean_size": 0.0, "mean_absolute_difference_in_changes_between_members_as_percent_of_their_mean_size": 13.6}, "PBEsol against r²SCAN": {"on_each_member's_sign": {"agree": 5, "disagree": 0}, "on_each_pair's_order": {"agree": 8, "disagree": 0, "too_close_to_tell": 2}, "mean_difference": -0.068, "mean_absolute_difference_as_percent_of_the_mean_size": 0.0, "mean_absolute_difference_in_changes_between_members_as_percent_of_their_mean_size": 2.6}}}, {"quantity": "shift from free SiF4's F bonded to Si, in eV", "methods_and_checks": ["Plane-wave PAW DFT in VASP 6.6.1, as the difference of total energies with and without a core hole, corrected on a surface for the hole's periodic images. Each functional takes the same structure, which r²SCAN+rVV10 in our DFT code relaxed, mostly from a learned potential's proposal. Each element's binding energies are tied to one measured line, so the functionals' agreement on their size shows little, and it's their changes between members that test them. The runs have a frozen core, and on our test molecules r²SCAN's 2p shifts of Al, Si, P and S were on average 6 to 7% larger than all-electron PySCF's, by up to 0.6 eV, and some metals' were off by as large a share or more. A small shift whose initial- and final-state parts nearly cancel can be off by a larger one. A member with unlike atoms of an element gives the sort that its note names. Unless the quantity names an element, that atom can be of another element from one member to the next, as the one that binds comes first. Outside metals each face has its own zero, its vacuum level, so a change of binding energy between faces includes that of their potentials, and spectra wouldn't show it as it stands. Members can differ in their site and coverage, and their own records have the known errors."], "members": [{"member": "bare MgO(100)", "note": "1s of F in SiF4, bonded to Si, and to Mg of the surface; counted from free SiF4's F bonded to Si; its sort is unchecked against measurements", "r²SCAN": -3.34, "HSE06": -3.45, "PBEsol": -3.35}, {"member": "bare α-Al₂O₃(0001)", "note": "1s of F in SiF4, bonded to Si, and to Al of the surface; the mean of 1 at -2.42 and 1 at -1.83 in r²SCAN; counted from free SiF4's F bonded to Si; its own record has a doubt; its sort is unchecked against measurements", "r²SCAN": -2.12, "HSE06": -2.21, "PBEsol": -2.15}, {"member": "bare anatase TiO₂(101)", "note": "1s of F in SiF4, bonded to Si, and to Ti of the surface; counted from free SiF4's F bonded to Si; its sort is unchecked against measurements", "r²SCAN": -3.23, "HSE06": -3.19, "PBEsol": -3.27}, {"member": "bare monoclinic ZrO₂(-111)", "note": "1s of F in SiF4, bonded to Si, and to Zr of the surface; the mean of 1 at -4.02 and 1 at -2.73 in r²SCAN; counted from free SiF4's F bonded to Si; its sort is unchecked against measurements", "r²SCAN": -3.37, "HSE06": -3.4, "PBEsol": -3.39}, {"member": "bare monoclinic HfO₂(-111)", "note": "1s of F in SiF4, bonded to Si, and to Hf of the surface; the mean of 1 at -3.75 and 1 at -2.49 in r²SCAN; counted from free SiF4's F bonded to Si; its sort is unchecked against measurements", "r²SCAN": -3.12, "HSE06": -3.17, "PBEsol": -3.14}], "agreement": {"margin": 0.1, "all methods": {"on_each_member's_sign": {"agree": 5, "disagree": 0}, "on_each_pair's_order": {"agree": 7, "disagree": 0, "too_close_to_tell": 3}}, "HSE06 against r²SCAN": {"on_each_member's_sign": {"agree": 5, "disagree": 0}, "on_each_pair's_order": {"agree": 8, "disagree": 0, "too_close_to_tell": 2}, "mean_difference": -0.048, "mean_absolute_difference_as_percent_of_the_mean_size": 2.1, "mean_absolute_difference_in_changes_between_members_as_percent_of_their_mean_size": 13.2}, "PBEsol against r²SCAN": {"on_each_member's_sign": {"agree": 5, "disagree": 0}, "on_each_pair's_order": {"agree": 8, "disagree": 0, "too_close_to_tell": 2}, "mean_difference": -0.024, "mean_absolute_difference_as_percent_of_the_mean_size": 0.8, "mean_absolute_difference_in_changes_between_members_as_percent_of_their_mean_size": 2.6}}}, {"quantity": "shift from the substrate's own line, of a surface atom that the species has changed, in eV", "methods_and_checks": ["Plane-wave PAW DFT in VASP 6.6.1, as the difference of total energies with and without a core hole, corrected on a surface for the hole's periodic images. Each functional takes the same structure, which r²SCAN+rVV10 in our DFT code relaxed, mostly from a learned potential's proposal. Each element's binding energies are tied to one measured line, so the functionals' agreement on their size shows little, and it's their changes between members that test them. The runs have a frozen core, and on our test molecules r²SCAN's 2p shifts of Al, Si, P and S were on average 6 to 7% larger than all-electron PySCF's, by up to 0.6 eV, and some metals' were off by as large a share or more. A small shift whose initial- and final-state parts nearly cancel can be off by a larger one. A member with unlike atoms of an element gives the sort that its note names. Unless the quantity names an element, that atom can be of another element from one member to the next, as the one that binds comes first. Outside metals each face has its own zero, its vacuum level, so a change of binding energy between faces includes that of their potentials, and spectra wouldn't show it as it stands. Members can differ in their site and coverage, and their own records have the known errors."], "members": [{"member": "bare MgO(100)", "note": "2p3/2 of surface Mg bonded to 5 O, and to F of the species; its sort is unchecked against measurements", "r²SCAN": 0.96, "HSE06": 1.01, "PBEsol": 0.95}, {"member": "bare α-Al₂O₃(0001)", "note": "1s of surface O bonded to 2 Al, and to Si of the species; its own record has a doubt; its sort is unchecked against measurements", "r²SCAN": 2.3, "HSE06": 2.35, "PBEsol": 2.19}, {"member": "bare anatase TiO₂(101)", "note": "1s of surface O bonded to 3 Ti, and to Si of the species; its sort is unchecked against measurements", "r²SCAN": 1.53, "HSE06": 1.61, "PBEsol": 1.45}, {"member": "bare monoclinic ZrO₂(-111)", "note": "3d5/2 of surface Zr bonded to 6 O, and to F of the species; its sort is unchecked against measurements", "r²SCAN": 0.18, "HSE06": 0.2, "PBEsol": 0.17}, {"member": "bare monoclinic HfO₂(-111)", "note": "4f7/2 of surface Hf bonded to 6 O, and to F of the species; its sort is unchecked against measurements", "r²SCAN": 0.23, "HSE06": 0.26, "PBEsol": 0.22}], "agreement": {"margin": 0.1, "all methods": {"on_each_member's_sign": {"agree": 5, "disagree": 0}, "on_each_pair's_order": {"agree": 9, "disagree": 0, "too_close_to_tell": 1}}, "HSE06 against r²SCAN": {"on_each_member's_sign": {"agree": 5, "disagree": 0}, "on_each_pair's_order": {"agree": 9, "disagree": 0, "too_close_to_tell": 1}, "mean_difference": 0.046, "mean_absolute_difference_as_percent_of_the_mean_size": 4.4, "mean_absolute_difference_in_changes_between_members_as_percent_of_their_mean_size": 2.5}, "PBEsol against r²SCAN": {"on_each_member's_sign": {"agree": 5, "disagree": 0}, "on_each_pair's_order": {"agree": 9, "disagree": 0, "too_close_to_tell": 1}, "mean_difference": -0.044, "mean_absolute_difference_as_percent_of_the_mean_size": 4.2, "mean_absolute_difference_in_changes_between_members_as_percent_of_their_mean_size": 4.9}}}]}